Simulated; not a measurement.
{"formula": "CoAlO3", "space_group": "R-3", "property": "effective masses", "method": {"name": "r²SCAN+U without spin–orbit coupling or phonons, as the bare bands' conductivity masses, averaged over each edge's carriers at 300 K", "program": "The DFT code and BoltzTraP2 26.3.1"}, "notes": ["A carrier's mass is the harmonic mean over directions.", "The distance to the next band is the least at one k-point, among the states within 0.1 eV of the edge.", "Coordinates of k are in the reciprocal axes of the conventional cell.", "The remaining notes are on the crystal's structure and ground state.", "In a compound of low-spin Fe, Co or Ni without moments, the gap in r²SCAN+U can be too wide as well as too narrow."], "caution": "Some of these results are doubtful; see the notes after them.", "structure": {"cell": {"a": 4.777, "c": 12.961}, "sites": [["Co", "6c", 0, 0, 0.1556], ["Al", "6c", 0, 0, 0.3537], ["O", "18f", 0.0008, 0.3048, 0.251]], "relaxed_in": "r²SCAN+U (U = 2.3 eV on Co)", "starting_structure": "a calculated one from the Materials Project"}, "values": {"electron_mass_mₑ": 2.4, "electron_masses_by_direction_mₑ": {"in the ab plane": 2.7, "along c": 1.9}, "electron_density_of_states_mass_mₑ": 7.8, "effective_density_of_conduction_states_at_300_K_per_cm3": 5.4e+20, "conduction_bottom_at": "near k = (0.42, −0.23, 1.05)", "distance_to_the_next_conduction_band_eV": 0.12, "hole_mass_mₑ": 4.8, "hole_masses_by_direction_mₑ": {"in the ab plane": 4.2, "along c": 6.8}, "hole_density_of_states_mass_mₑ": 21, "effective_density_of_valence_states_at_300_K_per_cm3": 2.5e+21, "valence_top_at": "near k = (0.42, −0.23, 1.05)", "distance_to_the_next_valence_band_eV": 0.0}, "ground_state": {"method": "r²SCAN+U", "program": "dft", "energy_above_hull_meV_per_atom": 48, "magnetic_order": "none"}, "notes_on_the_results": {"on_the_method": {"known_error": "We have no test on bands as narrow as its holes', whose masses depend strongly on the functional and the U, and whose real carriers often hop as small polarons."}}, "run_times": {"this_property": ["r²SCAN+U single point with band energies, 3 runs (10 atoms, 448 k-points): from 8 s (bands at 2 k-points) to 15 s (bands at 145 k-points) on 4 vCPUs (AMD EPYC), summing to 34 s.", "r²SCAN+U single point with band energies, 3 runs (10 atoms, 448 k-points): from 7 s (bands at 293 k-points) to 9 s (bands at 320 k-points) on 16 vCPUs (AMD EPYC), summing to 24 s.", "BoltzTraP2, band interpolation and Boltzmann transport (10 atoms, 8 bands, 527 irreducible k-points): 16 s on 4 vCPUs (Intel Xeon).", "Together these used 9.7 vCPU-minutes."]}}